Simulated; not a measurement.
{"formula": "W5B21", "space_group": "P6_3/m", "property": "relaxed structure and ground state", "method": {"name": "r²SCAN", "program": "dft", "spin_orbit_shift_from": {"band gap": "r²SCAN+SOC", "formation energy": "r²SCAN+SOC"}, "in_general": "The crystal is relaxed with density functional theory in a plane-wave PAW code, using r²SCAN, a meta-GGA functional, with spin. DFT starts from a learned potential's guess (PET-MAD or PET-OMat) where that lies near the starting structure, and from the starting structure too where the guess goes far. A few collinear magnetic orders are tried wherever a moment survives, and the relaxation keeps the starting symmetry unless such an order lowers it. All this is at 0 K, for perfectly ordered crystals, without zero-point energy, spin–orbit coupling, a Hubbard U or long-range dispersion forces.", "caveats": ["The compound usually called WB₄ is really about WB₄.₂, with triangles of B in place of a third of the W on one site, at random. This is an ordered model of it. Stoichiometric WB₄, made under high pressure, is calculated apart."]}, "values": {"volume_Å3_per_atom": 8.5, "density_g_per_cm3": 8.61, "formation_energy_eV_per_atom": -0.228, "cohesive_energy_eV_per_atom": 6.76, "band_gap_eV": 0.0, "formation_energy_with_spin_orbit_eV_per_atom": -0.215, "band_gap_with_spin_orbit_eV": 0.0, "magnetic_order": "none"}, "structure": {"cell": {"a": 8.969, "c": 6.346}, "sites": [["W", "2a", 0, 0, 0.25], ["W", "2c", "1/3", "2/3", 0.25], ["W", "6h", -0.0017, 0.3354, 0.25], ["B", "6h", 0.5478, 0.3364, 0.25], ["B", "12i", 0.1106, 0.2225, 0.0019], ["B", "12i", 0.1109, 0.5539, -0.0051], ["B", "12i", 0.2197, 0.4438, -0.0039]], "relaxed_in": "r²SCAN", "starting_structure": "a guess, made by ordering the partly filled sites of the structure that Lech et al. measured in 2015", "before_relaxation": {"space_group": "P6_3/m", "cell": {"a": 9.008, "c": 6.336}, "sites": [["W", "2a", 0, 0, 0.25], ["W", "2c", "1/3", "2/3", 0.25], ["W", "6h", 0, 0.3333, 0.25], ["B", "6h", 0.5479, 0.3333, 0.25], ["B", "12i", 0.1106, 0.2211, 0], ["B", "12i", 0.1122, 0.5561, 0], ["B", "12i", 0.2228, 0.4455, 0]]}}, "notes_on_the_results": {"notes": ["Relaxed W₅B₂₁: space group P6_3/m, 52 atoms in the primitive cell, 8.50 Å³ per atom, 8.61 g/cm³", "Neighbours: W1 and W2 have 12 B at 2.34 to 2.37 Å and 3 W at 2.99 to 3.02 Å. W3 has 14 B at 2.31 to 2.63 Å and 2 W at 2.99 and 3.02 Å. B1 has 6 B (2 at 1.81, 2 at 1.84 and 2 at 1.87 Å) and 2 W at 2.57 and 2.63 Å. B2 has 3 B (1 at 1.72 and 2 at 1.73 Å) and 4 W (1 at 2.34, 2 at 2.35 and 1 at 2.37 Å). B3 and B4 have 4 B at 1.70 to 1.84 Å and 3 W at 2.31 to 2.37 Å.", "Formation energy: −0.228 eV per atom, from bcc W (space group Im-3m) and α-rhombohedral B (space group R-3m).", "Magnetism: no moments. No lower state came from starting with parallel or opposed spins.", "Band gap (r²SCAN): none, so it is a metal. The density of states at the Fermi level, averaged over about 0.1 eV, is 0.11 per eV per atom.", "In r²SCAN it is a metal with spin–orbit coupling and without it. The coupling hardly changes the density of states at the Fermi level, though the value then rounds to 0.12.", "In r²SCAN the coupling raises the formation energy by 0.013 eV per atom, to −0.215."]}, "run_times": {"this_calculation": ["The learned potential PET-MAD, first guess at the structure, which DFT may not use (52 atoms): 17 s on 4 vCPUs (Intel Xeon).", "r²SCAN single point, 11 runs: from 11 s (52 atoms, 96 k-points, light settings) to 30 s (104 atoms, 48 k-points, spin-polarised, light settings) on 16 vCPUs (AMD EPYC), summing to 3.3 min.", "r²SCAN relaxation (52 atoms, 150 k-points, 6 steps): 17 s on 16 vCPUs (AMD EPYC).", "r²SCAN single point with band energies (52 atoms, 150 k-points, bands at 96 k-points): 29 s on 16 vCPUs (AMD EPYC).", "r²SCAN single point with density of states (52 atoms, 80 k-points, 640-point k-mesh for the density of states): 79 s on 16 vCPUs (Intel Xeon).", "r²SCAN+SOC single point with density of states (52 atoms, 80 k-points, 640-point k-mesh for the density of states): 2.1 min on 16 vCPUs (AMD EPYC).", "Together these used 2.0 vCPU-hours."]}}